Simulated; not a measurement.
{"formula": "Zr5NbRu6", "space_group": "Immm", "property": "Bader charges", "method": {"name": "r²SCAN, with Bader's analysis of the density", "program": "our DFT code", "known_error": "In our tests on over 100 crystals, our DFT code's and VASP's mean charges of an element differed by 0.01 e in the median, and by about 0.3 e at most, in perchlorates, where our DFT code's match a calculation with all the electrons."}, "notes": ["Sites are numbered by element in the order of the structure's list, and are given only where an element's atoms differ by 0.05 e or more.", "A Bader charge is not an oxidation state: in a salt it's usually smaller, and in an alloy it also counts how the atoms share the space.", "Our own script averages the atoms' charges, and gives any maximum of the density on a bond between two like atoms of a non-metal or metalloid to those atoms.", "Electrons between the atoms, as in an electride, count as an atom's unless the density has a maximum there."], "values": {"mean_charges_e": {"Zr": 1.55, "Nb": 1.11, "Ru": -1.48}, "charges_of_unlike_sites_e": {"Ru1": -1.44, "Ru2": -1.5}, "mean_basin_volumes_Å3": {"Zr": 12.9, "Nb": 14.1, "Ru": 20.9}}, "structure": {"cell": {"a": 4.584, "b": 6.481, "c": 13.75}, "sites": [["Zr", "2a", 0, 0, 0], ["Zr", "4i", 0, 0, 0.335], ["Zr", "4j", 0.5, 0, 0.1671], ["Nb", "2d", 0.5, 0, 0.5], ["Ru", "4h", 0, 0.2457, 0.5], ["Ru", "8l", 0, 0.2524, 0.1645]], "relaxed_in": "r²SCAN", "starting_structure": "a calculated one from the Alexandria database"}, "ground_state": {"method": "r²SCAN", "program": "our DFT code", "energy_above_hull_meV_per_atom": 17, "magnetic_order": "none"}, "run_times": {"this_property": ["Our DFT code, r²SCAN single point with Bader charges (12 atoms, 480 k-points): 15 s on 16 vCPUs (AMD EPYC)."]}}